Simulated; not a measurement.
{"formula": "Ba2GaSi", "space_group": "Amm2", "property": "Bader charges", "method": {"name": "r²SCAN, with Bader's analysis of the density", "program": "our DFT code", "known_error": "In our tests on over 100 crystals, our DFT code's and VASP's mean charges of an element differed by 0.01 e in the median, and by about 0.3 e at most, in perchlorates, where our DFT code's match a calculation with all the electrons."}, "notes": ["A Bader charge is not an oxidation state: in a salt it's usually smaller, and in an alloy it also counts how the atoms share the space.", "Our own script averages the atoms' charges, and gives any maximum of the density on a bond between two like atoms of a non-metal or metalloid to those atoms.", "Electrons between the atoms, as in an electride, count as an atom's unless the density has a maximum there."], "caution": "The crystal's structure or ground state is in some doubt; see the notes after the results.", "structure": {"cell": {"a": 4.296, "b": 4.998, "c": 12.56}, "sites": [["Ba", "2a", 0, 0, 0], ["Ba", "2b", 0.5, 0, 0.2791], ["Ga", "2a", 0, 0, 0.6961], ["Si", "2b", 0.5, 0, 0.5808]], "relaxed_in": "r²SCAN", "starting_structure": "a calculated one from the Open Quantum Materials Database"}, "values": {"mean_charges_e": {"Ba": 1.12, "Ga": -0.87, "Si": -1.37}, "mean_basin_volumes_Å3": {"Ba": 32.4, "Ga": 33.2, "Si": 36.8}}, "ground_state": {"method": "r²SCAN", "program": "our DFT code", "energy_above_hull_meV_per_atom": 21, "magnetic_order": "ferromagnetic", "kind_of_order_is_decided_in_this_method": false}, "notes_on_the_results": {"notes": ["The remaining notes are on the crystal's structure and ground state.", "The magnetic order is undecided, since a rougher run with opposed spins, which are slight within the atomic spheres, ended near or below parallel spins and wasn't followed up. DFT often gives a metal weak moments that the real one lacks, so this one's may not be real."]}, "run_times": {"this_property": ["Our DFT code, r²SCAN single point with Bader charges (4 atoms, 1,600 k-points, spin-polarised): 50 s on 16 vCPUs (AMD EPYC)."]}}